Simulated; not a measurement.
{"stack_from_the_bottom_up": "Ru(0001) | about 15 O atoms per nm² | RuAl(110)", "subject": "The electrical resistance and the adhesion of a join that holds foreign atoms, such as an etch, a precursor or the air leaves, as at the floor of a via in a chip's wiring.", "series": ["Ru(0001) | about 15 O atoms per nm² | another conductor (what changes is that conductor, and with it the match of the lattices)", "RuAl(110) | about 15 O atoms per nm² | another conductor (what changes is that conductor, and with it the match of the lattices)", "O between Ru(0001) and RuAl(110) (what changes is its amount)"], "method": {"structure": "Plane-wave PAW r²SCAN in our DFT code, at 0 K, with a smooth cutoff centred on 540 eV and no spin–orbit coupling. The slab has 176 atoms and 98 Å², with vacuum beyond it and a dipole correction. Its crystals share one plane lattice, at which each bulk was relaxed along the normal. Each lead's outer planes keep that bulk's spacing, and the upper ones move as one block. The rest was relaxed with 8 k-points in the plane and 0.2 eV of Gaussian smearing, with spin. The candidate forms were ranked without spin, and only the lowest few were tried with it.", "search": "The learned potentials PET-MAD-XS and PET-MAD proposed forms, in 3,825 relaxations and short anneals. Those varied each crystal's translation and twin, the foreign atoms' places, those of a compound's unlike atoms, and the number of each lead's atoms at its face (by whole formula units), which come from or go to its bulk. The first, independent searches ended 0.08, 0.25, 0.40 and 0.84 J/m² over PET-MAD's lowest, and others went on from their forms, so a lower one may well exist. r²SCAN relaxed 12 forms, and the lowest that kept both leads' crystals whole is given. The faces, their orientation and the repeat were chosen, and the foreign atoms were kept at the join and from forming a gas's molecules, so their loss wasn't tried.", "resistance": "Landauer transmission at zero bias between two semi-infinite perfect crystals, from plane-wave PAW DFT in our DFT code, in r²SCAN, PBEsol and LDA, all on one structure. The junction's potential comes from a slab of 331 atoms, with about 15 Å or more of each crystal, k-points that span 38 Å or more, a Gaussian smearing of 0.1 eV and no search for lower electronic states. Each crystal's potential comes from a bulk run of its own. The plane waves fade out smoothly around 540 eV in r²SCAN, 510 eV in PBEsol and 540 eV in LDA. The conductance per area, G, is averaged over the electrons' energies at 300 K, with the atoms at rest, and is summed over 58 inequivalent k-points in r²SCAN, on a fixed mesh of 14×8. With G₁ and G₂ the perfect crystals' ballistic conductances, the specific resistance is 1/G − (1/G₁ + 1/G₂)/2, a formula that takes the arriving electrons' directions to be randomised. G is both spins' sum, as if they mixed freely in the crystals. 1 fΩ m² is 10⁻¹⁵ Ω m².", "adhesion": "The work of separation is the least that was found for a cut at the join, with the foreign atoms free to take any place on either face, so a fast crack may need more. The leads' atoms only relax after each such move, though that can rebuild a face. None comes from or goes to the bulk on parting, so the faces keep any vacancies of the join. The potentials relaxed 995 partings, and r²SCAN their best 6. Those came from two independent searches, whose works differed by 0.01 J/m² (0.4%). They tried other places for the foreign atoms only in cuts that ran among them or within about a plane of the nearest, though then from any depth, and only relaxed the other cuts. Each half keeps the stack's plane lattice, and was shaken and relaxed by r²SCAN, with no other search for reconstructions. The energies are single points with 18 k-points and 0.15 eV of smearing, extrapolated to none, each with a search for lower electronic states, which tries other magnetic orders in r²SCAN only. PBEsol and RPBE use r²SCAN's structures, scaled evenly to their own mean volume of the two leads."}, "checks_and_errors": {"resistance": "This method missed its lab check. On sharp joins of 27 pairs of elemental metals, the main method differed from the resistances measured in cold, mostly sputtered multilayers by a factor of 1.8 on average, with 16 too high, and several off by over threefold. A magnet counted by a quarter of the sum of its two spins' resistances. Without the 4 pairs that mix most in those samples the mean factor was 1.6. Where two pairs' measurements differ by over 75%, it ordered them rightly 83% of the time. Through a layer of h-BN it was many orders of magnitude under the one measurement, whose transferred sheet may not have been in clean contact. We found no usable measurement for a conducting liner, a residue or a compound's join. As a second code, SIESTA with TBtrans repeated 88 of our smaller junctions in PBEsol, on the same structures and by the same formula. Of those, 53 had a liner or residue, and 81 were drawn at random. It gave no result on 2 more. It hadn't finished 2 more. Our DFT code's whole resistance differed from SIESTA's by a median 1.9%, and by at most 17%.", "adhesion": "Works of adhesion missed our lab check, on 12 similar pairs, nearly all with Cu. Clean cells at 0 K differed from the measurements, most of which were made hot, by 99% of their size on average (10 too high).", "our_tests_of_these_stacks": "In 12 stacks, longer leads with refined k-points moved the resistance by under 4%, but by 9% through graphene. In eight, denser k-points moved the work by under 1%. The structure is far less sure. Nearly tied forms have differed twofold in resistance. In ten such joins a repeat of 1.6 to 2 times the area, with nearly the same amount, changed the resistance by a median 11% and by up to 33%. It changed the work by a median 11% and by up to 43%, except that the weakest join's doubled. Those changes include any misses of the searches. In 12 drawn at random, a search of twice the effort from another seed ended over 0.01 J/m² lower twice and higher twice, by up to 0.09 J/m² (about 4% of a typical work). ", "limits": "A join with foreign atoms is in the lowest form that was found with the conductors' faces free to rearrange, and not as a process would leave it. Leads of one conductor are aligned or twinned, so their clean join has no ordinary grain boundary and little or no resistance, whereas two conductors' has its own. The repeat is too small for wide islands. Semilocal functionals can make an oxide or a halide conduct too well."}, "layers_in_r²SCAN": {"lower Ru": {"crystal": "hcp", "surface_cells": 15, "principal_strains_in_the_plane_percent": [2.0, 0.9], "strain_along_the_normal_percent": -0.8}, "O": {"atoms": {"O": 14}, "atoms_per_nm2": 14.3, "range_of_their_heights_A": 2.22}, "upper RuAl": {"crystal": "CsCl type", "surface_cells": 8, "principal_strains_in_the_plane_percent": [-0.9, -1.9], "strain_along_the_normal_percent": 1.0, "least_angle_between_its_closest_rows_and_those_of_the_crystal_below_deg": 0}, "atoms_added_to_the_lower_and_the_upper_lead's_perfect_face": [1, 6]}, "resistance": {"by_method": {"r²SCAN": {"specific_resistance_fOhm_m2": 2.39, "conductance_per_fOhm_m2": 0.3263, "perfect_crystal's_ballistic_conductance_per_fOhm_m2": {"lower Ru": 1.66, "upper RuAl": 1.35}, "percent_of_channels_reflected": {"lower Ru": 80.4, "upper RuAl": 75.9}, "percent_that_must_reflect_for_want_of_a_channel_at_the_same_wavevector_of_this_cell": {"lower Ru": 19.0, "upper RuAl": 0.0}, "specific_resistance_by_spin_fOhm_m2": {"up": 4.82, "down": 4.77}, "change_in_the_resistance_on_every_other_k_point_percent": 0.4}, "PBEsol": {"specific_resistance_fOhm_m2": 2.26, "conductance_per_fOhm_m2": 0.3417, "perfect_crystal's_ballistic_conductance_per_fOhm_m2": {"lower Ru": 1.66, "upper RuAl": 1.36}, "percent_of_channels_reflected": {"lower Ru": 79.4, "upper RuAl": 74.9}, "percent_that_must_reflect_for_want_of_a_channel_at_the_same_wavevector_of_this_cell": {"lower Ru": 18.0, "upper RuAl": 0.0}, "specific_resistance_by_spin_fOhm_m2": {"up": 4.52, "down": 4.52}, "change_in_the_resistance_on_every_other_k_point_percent": -0.4}, "LDA": {"specific_resistance_fOhm_m2": 2.24, "conductance_per_fOhm_m2": 0.3437, "perfect_crystal's_ballistic_conductance_per_fOhm_m2": {"lower Ru": 1.66, "upper RuAl": 1.36}, "percent_of_channels_reflected": {"lower Ru": 79.3, "upper RuAl": 74.7}, "percent_that_must_reflect_for_want_of_a_channel_at_the_same_wavevector_of_this_cell": {"lower Ru": 18.0, "upper RuAl": 0.0}, "specific_resistance_by_spin_fOhm_m2": {"up": 4.48, "down": 4.48}, "change_in_the_resistance_on_every_other_k_point_percent": -0.4}}, "range_across_methods_as_percent_of_their_mean": 6.7, "what_it_adds_to_a_via_of_10_by_10_nm_in_r²SCAN_ohm": 23.9, "spin": "r²SCAN's resistance is with spin, and with moments of up to 0.7 μB at or near the join. Without spin the same structure has 2.37 fΩ m² (within 1%). PBEsol and LDA lost those moments, which may be an artefact of r²SCAN, so the value without spin is the one to compare across methods.", "r²SCAN_without_spin": {"specific_resistance_fOhm_m2": 2.37, "conductance_per_fOhm_m2": 0.3288, "perfect_crystal's_ballistic_conductance_per_fOhm_m2": {"lower Ru": 1.66, "upper RuAl": 1.35}, "percent_of_channels_reflected": {"lower Ru": 80.2, "upper RuAl": 75.7}, "percent_that_must_reflect_for_want_of_a_channel_at_the_same_wavevector_of_this_cell": {"lower Ru": 19.0, "upper RuAl": 0.0}, "change_in_the_resistance_on_every_other_k_point_percent": 0.2, "doubts": ["Some of these results are doubtful; see the notes after them."], "notes_on_the_results": {"doubts": ["In r²SCAN: a crystal's potential in the slab strays from its bulk's by over 0.15 eV somewhere, so the slab may be too short."]}}}, "adhesion": {"the weakest cut": {"work_of_separation_J_m2": {"r²SCAN": 2.99, "PBEsol": 3.11, "RPBE": 2.25}, "O_atoms_on_each_half": {"lower": 14, "upper": 0}, "outer_layers_of_each_relaxed_half_ending_at_its_face": {"lower": "6 O + 6 Ru + 3 Al / 6 Al / 7 O + 6 Ru + 2 Al (over 0.7 Å) / 1 O", "upper": "8 Al + 8 Ru / 8 Al + 8 Ru"}, "work_functions_of_the_parted_faces_in_r²SCAN_eV": {"lower half": 4.88, "upper half": 4.78}}}, "other_low_forms": [{"r²SCAN_energy_over_the_given_form_J_m2": 0.007, "r²SCAN_specific_resistance_fOhm_m2": 2.34}, {"r²SCAN_energy_over_the_given_form_J_m2": 0.025, "atoms_added_to_the_lower_and_the_upper_lead's_perfect_face": [1, 4], "r²SCAN_specific_resistance_fOhm_m2": 2.26}], "with_copper_for_comparison": {"Cu(111) | about 15 O atoms per nm² | Cu(111)": {"specific_resistance_fOhm_m2": {"r²SCAN": 2.24, "PBEsol": 2.09, "LAK": 2.35}, "work_of_separation_J_m2": {"r²SCAN": 0.81, "PBEsol": 0.86}, "notes": ["On parting, 12 Cu of the leads moved by over 1 Å (up to 3.9), and the work includes whatever that rebuilding gains."]}}, "bonds_and_charges_in_r²SCAN": {"O": {"its_atoms": {"O": {"atoms": 14, "mean_bader_charge_e": -1.64, "mean_hirshfeld_moment_muB": 0.0}}, "their_neighbours": {"O-O": {"shortest_A": 2.48}, "O-Al": {"shortest_A": 1.78, "within_2.24_A": {"for_each_atom": 3.2, "mean_A": 1.88}}, "O-Ru": {"shortest_A": 2.07, "within_2.53_A": {"for_each_atom": 0.9, "mean_A": 2.21}}}, "the_leads'_atoms_within_its_range_of_heights": {"Ru": {"atoms": 6, "mean_bader_charge_e": -0.52, "mean_hirshfeld_moment_muB": 0.0}, "Al": {"atoms": 7, "mean_bader_charge_e": 2.5, "mean_hirshfeld_moment_muB": 0.0}}, "the_leads'_atoms_that_it_touches_beyond_that_range": {"Ru": {"atoms": 13, "mean_bader_charge_e": -0.47, "mean_hirshfeld_moment_muB": -0.11}, "Al": {"atoms": 7, "mean_bader_charge_e": 2.17, "mean_hirshfeld_moment_muB": 0.0}}}, "the leads' deeper relaxed planes": {"lower Ru": {"Ru": {"atoms": 30, "mean_bader_charge_e": 0.01, "mean_hirshfeld_moment_muB": 0.0}}, "upper RuAl": {"Ru": {"atoms": 12, "mean_bader_charge_e": -2.0, "mean_hirshfeld_moment_muB": -0.08}, "Al": {"atoms": 13, "mean_bader_charge_e": 2.12, "mean_hirshfeld_moment_muB": 0.0}}}, "net_bader_charge_e_per_nm2": {"O": -23.5}}, "notes": ["From the bottom up, the repeat's layers of atoms around the O are 15 Ru / 15 Ru / 7 O + 6 Ru + 2 Al (over 0.6 Å) / 7 Al / 7 O + 6 Ru + 2 Al / 8 Al + 8 Ru / 8 Al + 8 Ru, with 2.1, 2.1, 1.0, 1.1, 2.1 and 2.2 Å between their mean heights. The plane there that the fewest bonds between the leads' atoms cross has 49% as many as in the lower crystal, counting a bond as fading from 2.72 to 3.04 Å.", "In r²SCAN, PBEsol and LDA: a crystal's potential in the slab strays from its bulk's by over 0.15 eV somewhere, so the slab may be too short.", "In PBEsol and LDA: some or all of the moments that the run started with faded.", "The largest moment between the leads is 0.7 μB in r²SCAN, 0.0 μB in PBEsol and 0.0 μB in LDA.", "r²SCAN found moments of up to 0.6 μB in the stack and 0.3 μB in the upper half, counting the slab's far faces. The other methods' single points lost them, so those moments may be an artefact of r²SCAN."], "structure": {"about": "The relaxed slab. Its first 30 atoms and its next 32 are perfect crystal, which the lower and the upper lead continue.", "cell_A": [[7.231, 0.0, 0.0], [2.4955, 13.5281, 0.0], [0.0, 0.0, 35.0]], "atoms_A": [["Ru", -0.001, 0.002, 8.614], ["Ru", 2.576, 0.904, 8.614], ["Ru", 5.153, 1.805, 8.614], ["Ru", 0.499, 2.707, 8.614], ["Ru", 3.075, 3.609, 8.614], ["Ru", 5.652, 4.511, 8.614], ["Ru", 0.998, 5.413, 8.614], ["Ru", 3.574, 6.315, 8.614], ["Ru", 6.151, 7.217, 8.614], ["Ru", 1.497, 8.118, 8.614], ["Ru", 4.073, 9.02, 8.614], ["Ru", 6.65, 9.922, 8.614], ["Ru", 1.996, 10.824, 8.614], ["Ru", 4.573, 11.726, 8.614], ["Ru", 7.149, 12.628, 8.614], ["Ru", 8.702, 12.324, 6.5], ["Ru", 4.048, 13.226, 6.5], ["Ru", 4.129, 0.6, 6.5], ["Ru", 6.705, 1.501, 6.5], ["Ru", 2.051, 2.403, 6.5], ["Ru", 4.628, 3.305, 6.5], ["Ru", 7.204, 4.207, 6.5], ["Ru", 2.55, 5.109, 6.5], ["Ru", 5.127, 6.011, 6.5], ["Ru", 7.704, 6.913, 6.5], ["Ru", 3.049, 7.815, 6.5], ["Ru", 5.626, 8.716, 6.5], ["Ru", 8.203, 9.618, 6.5], ["Ru", 3.548, 10.52, 6.5], ["Ru", 6.125, 11.422, 6.5], ["Ru", 3.475, 6.81, 25.604], ["Ru", 5.906, 10.192, 25.604], ["Ru", 5.842, 0.046, 25.604], ["Ru", 1.043, 3.428, 25.604], ["Ru", 5.874, 5.119, 25.604], ["Ru", 8.306, 8.501, 25.604], ["Ru", 3.507, 11.883, 25.604], ["Ru", 3.443, 1.737, 25.604], ["Al", 5.89, 7.656, 25.604], ["Al", 8.322, 11.038, 25.604], ["Al", 1.027, 0.892, 25.604], ["Al", 3.459, 4.274, 25.604], ["Al", 8.29, 5.965, 25.604], ["Al", 3.491, 9.347, 25.604], ["Al", 5.922, 12.729, 25.604], ["Al", 5.858, 2.583, 25.604], ["Ru", 4.691, 8.501, 27.735], ["Ru", 7.122, 11.883, 27.735], ["Ru", 7.058, 1.737, 27.735], ["Ru", 2.259, 5.119, 27.735], ["Ru", 7.09, 6.81, 27.735], ["Ru", 2.291, 10.192, 27.735], ["Ru", 2.227, 0.046, 27.735], ["Ru", 4.659, 3.428, 27.735], ["Al", 7.106, 9.347, 27.735], ["Al", 9.538, 12.729, 27.735], ["Al", 2.243, 2.583, 27.735], ["Al", 4.675, 5.965, 27.735], ["Al", 2.275, 7.656, 27.735], ["Al", 4.707, 11.038, 27.735], ["Al", 4.643, 0.892, 27.735], ["Al", 7.074, 4.274, 27.735], ["Ru", 8.741, 12.279, 14.928], ["Ru", 4.077, 13.186, 14.945], ["Ru", 4.165, 0.587, 14.944], ["Ru", 6.685, 1.46, 14.929], ["Ru", 2.098, 2.404, 15.001], ["Ru", 4.653, 3.303, 14.959], ["Ru", 7.156, 4.256, 14.953], ["Ru", 2.509, 5.164, 14.895], ["Ru", 5.107, 6.036, 14.927], ["Ru", 7.683, 6.926, 14.927], ["Ru", 2.99, 7.851, 14.937], ["Ru", 5.558, 8.64, 14.816], ["Ru", 8.305, 9.572, 14.823], ["Ru", 3.581, 10.46, 14.909], ["Ru", 6.143, 11.455, 14.872], ["Ru", 0.021, -0.007, 12.901], ["Ru", 2.589, 0.897, 12.916], ["Ru", 5.151, 1.81, 12.895], ["Ru", 0.515, 2.699, 12.917], ["Ru", 3.08, 3.602, 12.872], ["Ru", 5.63, 4.507, 12.833], ["Ru", 8.213, 5.421, 12.831], ["Ru", 3.561, 6.321, 12.82], ["Ru", 6.153, 7.194, 12.787], ["Ru", 1.489, 8.094, 12.793], ["Ru", 4.037, 9.02, 12.817], ["Ru", 6.651, 9.929, 12.838], ["Ru", 2.026, 10.85, 12.844], ["Ru", 4.578, 11.731, 12.883], ["Ru", 7.18, 12.636, 12.889], ["Ru", 8.706, 12.337, 10.74], ["Ru", 4.052, 13.236, 10.749], ["Ru", 4.13, 0.602, 10.745], ["Ru", 6.712, 1.499, 10.748], ["Ru", 2.052, 2.398, 10.752], ["Ru", 4.625, 3.295, 10.733], ["Ru", 7.203, 4.193, 10.727], ["Ru", 2.546, 5.093, 10.713], ["Ru", 5.118, 6.004, 10.707], ["Ru", 7.702, 6.906, 10.692], ["Ru", 3.048, 7.815, 10.707], ["Ru", 5.622, 8.72, 10.709], ["Ru", 8.209, 9.632, 10.724], ["Ru", 3.558, 10.535, 10.726], ["Ru", 6.13, 11.439, 10.742], ["Ru", 3.498, 6.372, 17.008], ["Ru", 6.081, 7.204, 17.014], ["Ru", 4.852, 6.268, 19.211], ["Ru", 7.014, 4.242, 19.104], ["Ru", 2.369, 5.23, 19.234], ["Ru", 8.198, 5.516, 17.093], ["Ru", 2.602, 7.784, 19.314], ["Ru", 7.388, 6.719, 19.266], ["Al", 7.321, 12.427, 18.117], ["Al", 1.85, 2.68, 19.276], ["Al", 2.638, 13.336, 18.172], ["Al", 2.153, 10.588, 18.016], ["Al", 7.565, 2.907, 17.018], ["Al", 4.354, 8.762, 17.905], ["Al", 7.147, 9.264, 19.269], ["Al", 4.751, 11.468, 18.159], ["Ru", 1.048, 3.468, 21.416], ["Ru", 3.556, 6.814, 21.414], ["Ru", 5.795, 10.195, 21.377], ["Ru", 5.832, 0.033, 21.384], ["Ru", 3.558, 1.781, 21.355], ["Ru", 5.911, 5.157, 21.313], ["Ru", 8.325, 8.478, 21.337], ["Ru", 3.399, 11.859, 21.355], ["Al", 3.438, 4.316, 21.515], ["Al", 5.94, 7.661, 21.386], ["Al", 8.217, 11.018, 21.115], ["Al", 1.063, 0.899, 21.187], ["Al", 5.943, 2.64, 21.315], ["Al", 1.124, 5.956, 21.479], ["Al", 3.442, 9.334, 21.35], ["Al", 5.849, 12.737, 21.057], ["Ru", 2.274, 5.134, 23.538], ["Ru", 4.674, 8.496, 23.476], ["Ru", 7.109, 11.9, 23.363], ["Ru", 7.071, 1.706, 23.42], ["Ru", 4.691, 3.416, 23.487], ["Ru", 7.09, 6.815, 23.493], ["Ru", 2.254, 10.227, 23.429], ["Ru", 2.224, 0.021, 23.367], ["Al", 4.706, 5.949, 23.55], ["Al", 7.086, 9.361, 23.499], ["Al", 9.534, 12.732, 23.532], ["Al", 2.265, 2.561, 23.507], ["Al", 7.081, 4.269, 23.538], ["Al", 2.265, 7.683, 23.541], ["Al", 4.688, 11.036, 23.513], ["Al", 4.632, 0.896, 23.523], ["O", 1.998, 2.162, 17.279], ["O", 4.142, 13.016, 17.13], ["O", 5.782, 12.675, 19.131], ["O", 1.211, 0.896, 19.265], ["O", 3.742, 10.313, 17.112], ["O", 3.202, 11.736, 19.114], ["O", 7.934, 10.945, 19.162], ["O", 4.241, 0.486, 17.141], ["O", 6.748, 1.315, 17.132], ["O", 5.819, 0.133, 19.137], ["O", 3.556, 1.774, 19.234], ["Ru", 5.496, 4.642, 17.072], ["O", 5.428, 9.895, 18.998], ["O", 6.249, 11.358, 17.042], ["O", 8.836, 12.13, 17.118], ["Al", 2.689, 0.606, 18.059], ["Ru", 8.57, 8.158, 17.144], ["Al", 5.273, 1.609, 18.169], ["Ru", 4.509, 3.638, 19.358], ["Ru", 3.086, 3.895, 17.002], ["Al", 6.743, 9.691, 16.67]]}, "run_times": ["r²SCAN relaxation of a bulk crystal, in our DFT code (2 atoms): 13 s on 8 vCPUs (AMD EPYC).", "r²SCAN relaxation of a bulk crystal, in our DFT code (2 atoms): 9 s on 16 vCPUs (AMD EPYC).", "r²SCAN relaxation of the bulk crystals on their common plane lattice, in our DFT code (2 atoms): 78 s on 16 vCPUs (AMD EPYC).", "search for the stack's forms with the learned potentials PET-MAD-XS and PET-MAD, 13 runs (172 to 176 atoms): 1,559 to 9,717 s each on 16 vCPUs (AMD EPYC, Intel Xeon).", "r²SCAN relaxation of the stack, in our DFT code, 15 runs (174 to 178 atoms): 23 to 46 s each on one H200.", "r²SCAN single point of a strained bulk crystal, in our DFT code, 2 runs (2 atoms): 41 to 62 s each on 16 vCPUs (AMD EPYC).", "r²SCAN single point, in our DFT code, 8 runs (64 to 176 atoms): 51 to 180 s each on one H200.", "search for the weakest cut with the learned potentials PET-MAD-XS and PET-MAD, 2 runs (176 atoms): 425 to 589 s each on 16 vCPUs (AMD EPYC, Intel Xeon).", "r²SCAN relaxation of one of the parted halves, in our DFT code, 12 runs (64 to 112 atoms): 8 to 17 s each on one H200.", "PBEsol relaxation of a bulk crystal, in our DFT code, 2 runs (2 atoms): 8 to 9 s each on 16 vCPUs (AMD EPYC).", "PBEsol single point, in our DFT code, 3 runs (64 to 176 atoms): 11 to 31 s each on one H200.", "RPBE relaxation of a bulk crystal, in our DFT code, 2 runs (2 atoms): 6 to 14 s each on 16 vCPUs (AMD EPYC).", "RPBE single point, in our DFT code, 3 runs (64 to 176 atoms): 12 to 39 s each on one H200.", "r²SCAN transmission in our DFT code, 3 runs (329 to 331 atoms): 570 to 643 s each on one H200.", "PBEsol transmission in our DFT code (331 atoms): 510 s on one H200.", "LDA transmission in our DFT code (331 atoms): 522 s on one H200.", "r²SCAN transmission in our DFT code (331 atoms): 272 s on one H100."]}